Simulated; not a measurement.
{"series": "Responses to fields and strains: GaN with 24 Sc on cation sites, in a cell of 48 formula units, stress-free", "what_changes": "the dopants' arrangement", "about": "These values are gathered from the members' own records, and the series may have further members that aren't given here. A pair of members is compared in the methods that have both. The methods disagree on it if two put it in opposite orders, each by more than any stated margin, and it's otherwise too close to tell if one is within that margin. Signs are counted likewise. A percentage is null where the mean size is within the margin. Agreement between methods doesn't show that they're right.", "quantities": [{"quantity": "the wurtzite phase's static permittivity along c", "methods_and_checks": ["DFT, for one domain at 0 K, from structures that the learned potential PET-MAD proposed. Each functional has its own relaxations. Against measurements, the static permittivity of stress-free cells in r²SCAN+rVV10 had errors of +0 to +1% (2 values) in GaN."], "members": [{"member": "in quasi-random arrangement 1", "r²SCAN+rVV10": 15.6, "r²SCAN": 15.33, "PBEsol": 16.47, "LDA": 16.6, "HSE06": 14.69}, {"member": "in quasi-random arrangement 2", "r²SCAN+rVV10": 16.0, "r²SCAN": 15.58, "PBEsol": 17.02, "LDA": 17.53, "HSE06": 14.89}, {"member": "in quasi-random arrangement 3", "r²SCAN+rVV10": 15.99, "r²SCAN": 15.62, "PBEsol": 17.12, "LDA": 17.49, "HSE06": 14.92}, {"member": "in quasi-random arrangement 4", "r²SCAN+rVV10": 16.53, "r²SCAN": 16.12, "PBEsol": 17.69, "LDA": 18.1, "HSE06": 15.41}, {"member": "filling adjacent basal planes in turn", "r²SCAN+rVV10": 12.4, "r²SCAN": 12.47, "PBEsol": 13.37, "LDA": 13.04, "HSE06": 12.01}, {"member": "confined to every second basal plane", "r²SCAN+rVV10": 13.23, "r²SCAN": 13.27, "PBEsol": 14.33, "LDA": 14.05, "HSE06": 12.8}, {"member": "filling whole columns along c", "r²SCAN+rVV10": 14.43, "r²SCAN": 14.37, "PBEsol": 15.26, "LDA": 15.05, "HSE06": 13.81}], "agreement": {"margin": 0.05, "all methods": {"on_each_member's_sign": {"agree": 7, "disagree": 0}, "on_each_pair's_order": {"agree": 20, "disagree": 0, "too_close_to_tell": 1}}, "r²SCAN against r²SCAN+rVV10": {"on_each_member's_sign": {"agree": 7, "disagree": 0}, "on_each_pair's_order": {"agree": 20, "disagree": 0, "too_close_to_tell": 1}, "mean_difference": -0.203, "mean_absolute_difference_as_percent_of_the_mean_size": 1.6, "mean_absolute_difference_in_changes_between_members_as_percent_of_their_mean_size": 13.8}, "PBEsol against r²SCAN+rVV10": {"on_each_member's_sign": {"agree": 7, "disagree": 0}, "on_each_pair's_order": {"agree": 20, "disagree": 0, "too_close_to_tell": 1}, "mean_difference": 1.01, "mean_absolute_difference_as_percent_of_the_mean_size": 6.8, "mean_absolute_difference_in_changes_between_members_as_percent_of_their_mean_size": 8.4}, "LDA against r²SCAN+rVV10": {"on_each_member's_sign": {"agree": 7, "disagree": 0}, "on_each_pair's_order": {"agree": 20, "disagree": 0, "too_close_to_tell": 1}, "mean_difference": 1.1, "mean_absolute_difference_as_percent_of_the_mean_size": 7.4, "mean_absolute_difference_in_changes_between_members_as_percent_of_their_mean_size": 27.2}, "HSE06 against r²SCAN+rVV10": {"on_each_member's_sign": {"agree": 7, "disagree": 0}, "on_each_pair's_order": {"agree": 20, "disagree": 0, "too_close_to_tell": 1}, "mean_difference": -0.807, "mean_absolute_difference_as_percent_of_the_mean_size": 5.4, "mean_absolute_difference_in_changes_between_members_as_percent_of_their_mean_size": 20.5}}}, {"quantity": "the wurtzite phase's e33, in C/m²", "methods_and_checks": ["DFT, for one domain at 0 K, from structures that the learned potential PET-MAD proposed. Each functional has its own relaxations. This quantity wasn't checked against measurements in GaN."], "members": [{"member": "in quasi-random arrangement 1", "r²SCAN+rVV10": 2.75, "r²SCAN": 2.53, "PBEsol": 2.75, "LDA": 3.07, "HSE06": 2.5}, {"member": "in quasi-random arrangement 2", "r²SCAN+rVV10": 2.9, "r²SCAN": 2.61, "PBEsol": 2.94, "LDA": 3.37, "HSE06": 2.56}, {"member": "in quasi-random arrangement 3", "r²SCAN+rVV10": 2.92, "r²SCAN": 2.66, "PBEsol": 3.0, "LDA": 3.37, "HSE06": 2.62}, {"member": "in quasi-random arrangement 4", "r²SCAN+rVV10": 3.03, "r²SCAN": 2.78, "PBEsol": 3.11, "LDA": 3.45, "HSE06": 2.75}, {"member": "filling adjacent basal planes in turn", "r²SCAN+rVV10": 1.21, "r²SCAN": 1.13, "PBEsol": 1.23, "LDA": 1.3, "HSE06": 1.18}, {"member": "confined to every second basal plane", "r²SCAN+rVV10": 1.63, "r²SCAN": 1.52, "PBEsol": 1.65, "LDA": 1.76, "HSE06": 1.55}, {"member": "filling whole columns along c", "r²SCAN+rVV10": 2.36, "r²SCAN": 2.2, "PBEsol": 2.35, "LDA": 2.54, "HSE06": 2.19}], "agreement": {"margin": 0.015, "all methods": {"on_each_member's_sign": {"agree": 7, "disagree": 0}, "on_each_pair's_order": {"agree": 20, "disagree": 0, "too_close_to_tell": 1}}, "r²SCAN against r²SCAN+rVV10": {"on_each_member's_sign": {"agree": 7, "disagree": 0}, "on_each_pair's_order": {"agree": 21, "disagree": 0}, "mean_difference": -0.196, "mean_absolute_difference_as_percent_of_the_mean_size": 8.2, "mean_absolute_difference_in_changes_between_members_as_percent_of_their_mean_size": 11.9}, "PBEsol against r²SCAN+rVV10": {"on_each_member's_sign": {"agree": 7, "disagree": 0}, "on_each_pair's_order": {"agree": 21, "disagree": 0}, "mean_difference": 0.0329, "mean_absolute_difference_as_percent_of_the_mean_size": 1.5, "mean_absolute_difference_in_changes_between_members_as_percent_of_their_mean_size": 5.2}, "LDA against r²SCAN+rVV10": {"on_each_member's_sign": {"agree": 7, "disagree": 0}, "on_each_pair's_order": {"agree": 20, "disagree": 0, "too_close_to_tell": 1}, "mean_difference": 0.294, "mean_absolute_difference_as_percent_of_the_mean_size": 12.3, "mean_absolute_difference_in_changes_between_members_as_percent_of_their_mean_size": 23.5}, "HSE06 against r²SCAN+rVV10": {"on_each_member's_sign": {"agree": 7, "disagree": 0}, "on_each_pair's_order": {"agree": 21, "disagree": 0}, "mean_difference": -0.207, "mean_absolute_difference_as_percent_of_the_mean_size": 8.6, "mean_absolute_difference_in_changes_between_members_as_percent_of_their_mean_size": 17.2}}}, {"quantity": "the wurtzite phase's d33 with its plane clamped, in pm/V", "methods_and_checks": ["DFT, for one domain at 0 K, from structures that the learned potential PET-MAD proposed. Each functional has its own relaxations. This quantity wasn't checked against measurements in GaN."], "members": [{"member": "in quasi-random arrangement 1", "r²SCAN+rVV10": 18.4, "r²SCAN": 16.1, "PBEsol": 19.64, "LDA": 22.26, "HSE06": 15.57}, {"member": "in quasi-random arrangement 2", "note": "Its own record lists a doubt. The wurtzite phase's softest strain has a modulus of 46 GPa in r²SCAN+rVV10, 56 GPa in r²SCAN, 40 GPa in PBEsol, 31 GPa in LDA and 60 GPa in HSE06, so the constants d that involve it are uncertain.", "r²SCAN+rVV10": 20.52, "r²SCAN": 17.26, "PBEsol": 22.41, "LDA": 26.81, "HSE06": 16.38}, {"member": "in quasi-random arrangement 3", "note": "Its own record lists a doubt. The wurtzite phase's softest strain has a modulus of 49 GPa in r²SCAN+rVV10, 56 GPa in r²SCAN, 41 GPa in PBEsol, 36 GPa in LDA and 60 GPa in HSE06, so the constants d that involve it are uncertain.", "r²SCAN+rVV10": 20.42, "r²SCAN": 17.65, "PBEsol": 22.93, "LDA": 25.89, "HSE06": 16.94}, {"member": "in quasi-random arrangement 4", "r²SCAN+rVV10": 21.29, "r²SCAN": 18.82, "PBEsol": 23.86, "LDA": 25.94, "HSE06": 18.27}, {"member": "filling adjacent basal planes in turn", "r²SCAN+rVV10": 4.98, "r²SCAN": 4.64, "PBEsol": 5.34, "LDA": 5.35, "HSE06": 4.76}, {"member": "confined to every second basal plane", "r²SCAN+rVV10": 7.93, "r²SCAN": 7.25, "PBEsol": 8.57, "LDA": 8.83, "HSE06": 7.32}, {"member": "filling whole columns along c", "r²SCAN+rVV10": 13.31, "r²SCAN": 12.08, "PBEsol": 14.05, "LDA": 14.96, "HSE06": 11.78}], "agreement": {"margin": 0.05, "all methods": {"on_each_member's_sign": {"agree": 7, "disagree": 0}, "on_each_pair's_order": {"agree": 18, "disagree": 2, "too_close_to_tell": 1}}, "r²SCAN against r²SCAN+rVV10": {"on_each_member's_sign": {"agree": 7, "disagree": 0}, "on_each_pair's_order": {"agree": 20, "disagree": 1}, "mean_difference": -1.86, "mean_absolute_difference_as_percent_of_the_mean_size": 12.2, "mean_absolute_difference_in_changes_between_members_as_percent_of_their_mean_size": 17.5}, "PBEsol against r²SCAN+rVV10": {"on_each_member's_sign": {"agree": 7, "disagree": 0}, "on_each_pair's_order": {"agree": 20, "disagree": 1}, "mean_difference": 1.42, "mean_absolute_difference_as_percent_of_the_mean_size": 9.3, "mean_absolute_difference_in_changes_between_members_as_percent_of_their_mean_size": 14.2}, "LDA against r²SCAN+rVV10": {"on_each_member's_sign": {"agree": 7, "disagree": 0}, "on_each_pair's_order": {"agree": 19, "disagree": 1, "too_close_to_tell": 1}, "mean_difference": 3.31, "mean_absolute_difference_as_percent_of_the_mean_size": 21.7, "mean_absolute_difference_in_changes_between_members_as_percent_of_their_mean_size": 36.8}, "HSE06 against r²SCAN+rVV10": {"on_each_member's_sign": {"agree": 7, "disagree": 0}, "on_each_pair's_order": {"agree": 20, "disagree": 1}, "mean_difference": -2.26, "mean_absolute_difference_as_percent_of_the_mean_size": 14.8, "mean_absolute_difference_in_changes_between_members_as_percent_of_their_mean_size": 23.4}}}, {"quantity": "the wurtzite phase's thickness coupling kt², in %", "methods_and_checks": ["DFT, for one domain at 0 K, from structures that the learned potential PET-MAD proposed. Each functional has its own relaxations. This quantity wasn't checked against measurements in GaN."], "members": [{"member": "in quasi-random arrangement 1", "r²SCAN+rVV10": 26.8, "r²SCAN": 23.1, "PBEsol": 27.0, "LDA": 31.8, "HSE06": 23.0}, {"member": "in quasi-random arrangement 2", "r²SCAN+rVV10": 29.6, "r²SCAN": 24.6, "PBEsol": 30.4, "LDA": 36.8, "HSE06": 24.2}, {"member": "in quasi-random arrangement 3", "r²SCAN+rVV10": 29.6, "r²SCAN": 25.3, "PBEsol": 31.2, "LDA": 36.0, "HSE06": 25.1}, {"member": "in quasi-random arrangement 4", "r²SCAN+rVV10": 30.6, "r²SCAN": 26.8, "PBEsol": 32.1, "LDA": 35.8, "HSE06": 26.9}, {"member": "filling adjacent basal planes in turn", "r²SCAN+rVV10": 5.2, "r²SCAN": 4.5, "PBEsol": 5.2, "LDA": 5.7, "HSE06": 5.0}, {"member": "confined to every second basal plane", "r²SCAN+rVV10": 10.0, "r²SCAN": 8.6, "PBEsol": 10.0, "LDA": 11.1, "HSE06": 9.1}, {"member": "filling whole columns along c", "r²SCAN+rVV10": 19.7, "r²SCAN": 17.3, "PBEsol": 19.6, "LDA": 22.2, "HSE06": 17.4}], "agreement": {"margin": 0.15, "all methods": {"on_each_member's_sign": {"agree": 7, "disagree": 0}, "on_each_pair's_order": {"agree": 18, "disagree": 3}}, "r²SCAN against r²SCAN+rVV10": {"on_each_member's_sign": {"agree": 7, "disagree": 0}, "on_each_pair's_order": {"agree": 20, "disagree": 0, "too_close_to_tell": 1}, "mean_difference": -3.04, "mean_absolute_difference_as_percent_of_the_mean_size": 14.1, "mean_absolute_difference_in_changes_between_members_as_percent_of_their_mean_size": 16.0}, "PBEsol against r²SCAN+rVV10": {"on_each_member's_sign": {"agree": 7, "disagree": 0}, "on_each_pair's_order": {"agree": 20, "disagree": 0, "too_close_to_tell": 1}, "mean_difference": 0.571, "mean_absolute_difference_as_percent_of_the_mean_size": 2.8, "mean_absolute_difference_in_changes_between_members_as_percent_of_their_mean_size": 7.1}, "LDA against r²SCAN+rVV10": {"on_each_member's_sign": {"agree": 7, "disagree": 0}, "on_each_pair's_order": {"agree": 18, "disagree": 2, "too_close_to_tell": 1}, "mean_difference": 3.99, "mean_absolute_difference_as_percent_of_the_mean_size": 18.4, "mean_absolute_difference_in_changes_between_members_as_percent_of_their_mean_size": 26.7}, "HSE06 against r²SCAN+rVV10": {"on_each_member's_sign": {"agree": 7, "disagree": 0}, "on_each_pair's_order": {"agree": 20, "disagree": 0, "too_close_to_tell": 1}, "mean_difference": -2.97, "mean_absolute_difference_as_percent_of_the_mean_size": 13.7, "mean_absolute_difference_in_changes_between_members_as_percent_of_their_mean_size": 19.4}}}, {"quantity": "the wurtzite phase's C33, in GPa", "methods_and_checks": ["DFT, for one domain at 0 K, from structures that the learned potential PET-MAD proposed. Each functional has its own relaxations. Against measurements, the stiffness of stress-free cells in r²SCAN+rVV10 had errors of −2 to +5% (5 values) in GaN."], "members": [{"member": "in quasi-random arrangement 1", "r²SCAN+rVV10": 150.0, "r²SCAN": 157.0, "PBEsol": 140.0, "LDA": 138.0, "HSE06": 161.0}, {"member": "in quasi-random arrangement 2", "r²SCAN+rVV10": 141.0, "r²SCAN": 151.0, "PBEsol": 131.0, "LDA": 126.0, "HSE06": 157.0}, {"member": "in quasi-random arrangement 3", "r²SCAN+rVV10": 143.0, "r²SCAN": 151.0, "PBEsol": 131.0, "LDA": 130.0, "HSE06": 155.0}, {"member": "in quasi-random arrangement 4", "r²SCAN+rVV10": 142.0, "r²SCAN": 148.0, "PBEsol": 130.0, "LDA": 133.0, "HSE06": 151.0}, {"member": "filling adjacent basal planes in turn", "r²SCAN+rVV10": 244.0, "r²SCAN": 244.0, "PBEsol": 230.0, "LDA": 243.0, "HSE06": 247.0}, {"member": "confined to every second basal plane", "r²SCAN+rVV10": 206.0, "r²SCAN": 209.0, "PBEsol": 193.0, "LDA": 200.0, "HSE06": 212.0}, {"member": "filling whole columns along c", "r²SCAN+rVV10": 177.0, "r²SCAN": 182.0, "PBEsol": 167.0, "LDA": 170.0, "HSE06": 186.0}], "agreement": {"margin": 1.5, "all methods": {"on_each_member's_sign": {"agree": 7, "disagree": 0}, "on_each_pair's_order": {"agree": 18, "disagree": 3}}, "r²SCAN against r²SCAN+rVV10": {"on_each_member's_sign": {"agree": 7, "disagree": 0}, "on_each_pair's_order": {"agree": 18, "disagree": 0, "too_close_to_tell": 3}, "mean_difference": 5.57, "mean_absolute_difference_as_percent_of_the_mean_size": 3.2, "mean_absolute_difference_in_changes_between_members_as_percent_of_their_mean_size": 8.9}, "PBEsol against r²SCAN+rVV10": {"on_each_member's_sign": {"agree": 7, "disagree": 0}, "on_each_pair's_order": {"agree": 18, "disagree": 0, "too_close_to_tell": 3}, "mean_difference": -11.6, "mean_absolute_difference_as_percent_of_the_mean_size": 6.7, "mean_absolute_difference_in_changes_between_members_as_percent_of_their_mean_size": 4.2}, "LDA against r²SCAN+rVV10": {"on_each_member's_sign": {"agree": 7, "disagree": 0}, "on_each_pair's_order": {"agree": 19, "disagree": 0, "too_close_to_tell": 2}, "mean_difference": -9.0, "mean_absolute_difference_as_percent_of_the_mean_size": 5.2, "mean_absolute_difference_in_changes_between_members_as_percent_of_their_mean_size": 13.0}, "HSE06 against r²SCAN+rVV10": {"on_each_member's_sign": {"agree": 7, "disagree": 0}, "on_each_pair's_order": {"agree": 18, "disagree": 1, "too_close_to_tell": 2}, "mean_difference": 9.43, "mean_absolute_difference_as_percent_of_the_mean_size": 5.5, "mean_absolute_difference_in_changes_between_members_as_percent_of_their_mean_size": 11.3}}}]}